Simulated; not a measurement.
{"film": "amorphous Ga–Zn oxide (Ga:Zn = 2:1)", "defect": "an oxygen vacancy", "method": "Plane-wave PAW DFT in VASP 6.6.1, with the potentials In_d, Ga_d_GW, Zn, O and H, at 450 eV, in a periodic amorphous cell of about 72 metal atoms, made self-consistent at the one k-point (¼, ¼, ¼). Each run begins with a rough one in PBEsol, which in a charged cell gives a BRMIX warning, as it starts from neutral atoms. Every run is a single point at a structure that r²SCAN relaxed in our DFT code, in a cell that a learned potential had quenched. A defect's structure is a minimum from a search about one site. It needn't be the lowest there, nor its charge the stable one. The cell has one defect for about 100 O, and a uniform background cancels any charge. Its O are matched to the perfect film's by the least movement, which also names any vacant site, and a distance from the defect is from the nearest of that site and its H. The O K edge is the absorption of X-rays by one O's 1s electron, in the dipole approximation, as the mean of three polarisations. The cell is made self-consistent, without spin, with a whole 1s electron or half of one taken from that O and from the cell, in the meta-GGA r²SCAN or LAK. With that density held, the empty levels are found at four special k-points. A line's energy is its level, plus the cost in total energy of the whole hole in the same functional, plus one constant for each method, which puts crystalline ZnO's highest peak at 537.6 eV, the median of seven published spectra, which span 1.1 eV. Lines are Gaussians, 1 eV wide at half height, and there are no vibrations or excitations of a second electron. Everything is for 528 to 548 eV. The edge is where the cross-section first reaches 0.25 Mb, the mean energy is weighted by it, and a peak is a maximum that stands out by 3% of the highest. An initial-state shift is the depth of r²SCAN's 1s level with no hole, less the mean in the perfect cell. For that, the levels of the half of the atoms that lie furthest from the defect are aligned with the perfect cell's. The O is the hydroxyl's, or at a vacancy the one within 4 Å whose level the vacancy changes most, up or down. It's compared with the O at the same site of the perfect film. A film's spectrum would be the mean over all its O. In, Ga and Zn count as bonded to O within 2.65, 2.35 and 2.5 Å, and to H within 2.45, 2.2 and 2.25, and H to O within 1.3.", "film's_making": "The film is modelled by 8 cubic, periodic and stoichiometric cells of 168 atoms, with no surface and no hydrogen of their own. A learned potential cooled each from a melt, at 10 K/ps from 1,900 to 700 K, at no pressure. r²SCAN relaxed the cells to zero pressure, though a cube keeps a shear stress of about 1 GPa, and aged them: it put a vacancy (neutral, and +2) or a proton at each O, or a hydride beside each metal atom, relaxed, undid that and relaxed again, and kept any form that was over 0.04 eV lower with no O–O or metal–metal bond. A wider search can still find lower ones. A sputtered or ALD film isn't made so, and its structure may differ.", "known_errors": "At three sites in r²SCAN with a whole hole, a 3×3×3 mesh in place of the four k-points changed the cross-section by 1% on average, and moved the edge and peaks by at most 0.1 eV, though a faint peak can come or go. No larger cell was tried, and no second code has repeated a spectrum.", "lab_check": "Six measured peaks of crystalline β-Ga₂O₃, In₂O₃ and Mg(OH)₂ were compared with our nearest ones. On the scale that we had fixed beforehand, from the highest peaks of ZnO and MgO, r²SCAN's with a whole hole were 1.0 eV off on average, or 30% of the peaks' spacing, which misses our bar of 15%. That matched different peaks of MgO, so after seeing the spectra we set the scale here on ZnO alone. On it the miss is 0.5 eV (15%) with a whole hole in either functional, which is no fresh test. Half a hole does as well on the oxides, but gives no separate first peak in the hydroxide. The heights weren't checked, and we found no measured spectrum of a film like these or of a defect.", "series": "O K edges: oxygen vacancies in amorphous Ga–Zn oxide (Ga:Zn = 2:1)", "cell": {"name": "cell 7, site 136", "atoms_with_no_defect": "Ga48 Zn24 O96", "side_Å": 12.9, "film's_density_g/cm³": 5.08}, "charge": "0", "metals_about_the_vacant_site_in_the_perfect_film": "Ga2Zn", "atoms_within_4_Å_of_the_defect_or_described_below,_by_their_numbers_in_this_cell,_xyz_in_Å": "the vacant site: 0.00 0.00 0.00; Ga 24: 1.08 -0.73 0.57; Ga 33: 0.69 0.40 -1.55; O 109: -2.22 0.34 0.11; Zn 66: -1.23 1.46 1.36; O 124: -0.09 2.53 0.11; O 142: 1.04 -2.47 -0.39; O 73: 0.65 -1.36 2.29; O 153: -0.86 0.91 -2.56; O 76: 2.82 0.22 0.98; Ga 47: -2.37 1.19 -1.52; O 160: 2.03 1.68 -1.61; Ga 20: -2.80 -1.36 0.46; O 131: 0.35 1.84 2.56; O 165: 1.33 -0.84 -2.80; Ga 32: 3.03 1.77 -0.10; O 129: -1.88 -2.54 1.54; Ga 0: -1.06 -1.50 3.01; O 80: -2.71 -2.03 -1.24; Ga 15: 1.16 -2.56 -2.28; Ga 12: 0.95 3.20 1.44; O 146: -2.38 -0.23 2.88; Zn 56: -0.62 3.62 -1.39", "O": "atom 109", "is": "the most changed O within 4 Å", "neighbours_(and_how_many_O_each_metal_has)": "Ga at 1.83 Å (4 O), Ga at 1.84 Å (4 O), Zn at 1.94 Å (4 O)", "from_the_defect_Å": 2.25, "in_the_perfect_film": "Ga at 1.82 Å (4 O), Ga at 1.83 Å (4 O), Zn at 2.01 Å (5 O)", "moved_from_there_Å": 0.43, "initial-state_shift_in_r²SCAN_eV": 0.31, "of_which_the_change_from_the_perfect_film_eV": 0.45, "absorption_in_the_perfect_film": {"cross-section_in_Mb_at_every_0.5_eV_from_528_eV": {"r²SCAN, whole hole": "0.00 0.00 0.00 0.00 0.00 0.00 0.01 0.06 0.16 0.33 0.54 0.79 0.96 1.06 1.01 0.84 0.76 0.80 0.82 0.75 0.70 0.73 0.75 0.71 0.63 0.58 0.52 0.47 0.46 0.46 0.43 0.38 0.36 0.39 0.40 0.35 0.32 0.33 0.37 0.40 0.42", "r²SCAN, half a hole": "0.00 0.00 0.00 0.00 0.00 0.00 0.02 0.07 0.16 0.27 0.40 0.55 0.73 0.99 1.08 0.98 0.89 0.92 0.94 0.89 0.88 0.89 0.92 0.89 0.83 0.74 0.67 0.63 0.64 0.61 0.52 0.45 0.45 0.50 0.48 0.41 0.37 0.40 0.44 0.47 0.47", "LAK, whole hole": "0.00 0.00 0.00 0.00 0.00 0.00 0.02 0.07 0.17 0.33 0.53 0.75 0.93 1.07 1.01 0.85 0.78 0.79 0.77 0.71 0.70 0.72 0.71 0.66 0.58 0.53 0.48 0.44 0.43 0.43 0.40 0.37 0.35 0.37 0.39 0.35 0.32 0.33 0.37 0.39 0.41"}, "peaks_in_eV_(and_Mb)": {"r²SCAN, whole hole": "534.6 (1.07), 536.9 (0.82), 539.0 (0.75), 544.8 (0.40)", "r²SCAN, half a hole": "534.9 (1.08), 536.8 (0.95), 539.0 (0.92), 544.6 (0.51)", "LAK, whole hole": "534.6 (1.08), 544.9 (0.39)"}, "edge_eV": {"r²SCAN, whole hole": 532.3, "r²SCAN, half a hole": 532.42, "LAK, whole hole": 532.26}, "mean_energy_eV": {"r²SCAN, whole hole": 538.79, "r²SCAN, half a hole": 539.24, "LAK, whole hole": 538.76}}, "absorption_with_the_defect": {"cross-section_in_Mb_at_every_0.5_eV_from_528_eV": {"r²SCAN, whole hole": "0.00 0.00 0.00 0.00 0.00 0.00 0.00 0.01 0.05 0.18 0.39 0.58 0.81 0.98 1.07 1.09 1.06 1.03 0.95 0.87 0.78 0.72 0.72 0.67 0.57 0.56 0.56 0.50 0.45 0.41 0.38 0.32 0.28 0.30 0.35 0.42 0.44 0.39 0.36 0.37 0.37", "r²SCAN, half a hole": "0.00 0.00 0.00 0.00 0.00 0.00 0.00 0.02 0.08 0.19 0.31 0.46 0.59 0.72 0.90 1.03 1.09 1.11 1.15 1.12 0.98 0.95 0.95 0.84 0.80 0.82 0.78 0.67 0.58 0.54 0.47 0.37 0.35 0.37 0.44 0.51 0.51 0.46 0.44 0.44 0.43", "LAK, whole hole": "0.00 0.00 0.00 0.00 0.00 0.00 0.00 0.01 0.06 0.20 0.40 0.57 0.79 0.97 1.10 1.12 1.09 1.02 0.90 0.78 0.70 0.66 0.68 0.63 0.54 0.54 0.55 0.48 0.43 0.39 0.36 0.31 0.28 0.30 0.35 0.41 0.44 0.39 0.36 0.37 0.37"}, "peaks_in_eV_(and_Mb)": {"r²SCAN, whole hole": "535.3 (1.10), 545.8 (0.45)", "r²SCAN, half a hole": "537.2 (1.16), 545.7 (0.52)", "LAK, whole hole": "535.3 (1.13), 545.9 (0.44)"}, "edge_eV": {"r²SCAN, whole hole": 532.68, "r²SCAN, half a hole": 532.74, "LAK, whole hole": 532.63}, "mean_energy_eV": {"r²SCAN, whole hole": 538.89, "r²SCAN, half a hole": 539.36, "LAK, whole hole": 538.85}}, "change_from_the_perfect_film_eV": {"edge": {"r²SCAN, whole hole": 0.38, "r²SCAN, half a hole": 0.32, "LAK, whole hole": 0.37}, "mean energy": {"r²SCAN, whole hole": 0.09, "r²SCAN, half a hole": 0.12, "LAK, whole hole": 0.09}}, "run_times": ["r²SCAN ground state, with core levels and field gradients, in VASP, 2 runs (167 to 168 atoms): 457 to 568 s each on 16 vCPUs (AMD EPYC).", "r²SCAN single point with a core hole, and its absorption at that density, in VASP, 2 runs (167 to 168 atoms): 1,198 to 2,110 s each on 16 vCPUs (AMD EPYC).", "r²SCAN single point with half a core hole, and its absorption at that density, in VASP, 2 runs (167 to 168 atoms): 1,874 to 2,593 s each on 16 vCPUs (AMD EPYC).", "LAK single point with a core hole, and its absorption at that density, in VASP, 2 runs (167 to 168 atoms): 1,462 to 3,053 s each on 16 vCPUs (AMD EPYC, Intel Xeon).", "LAK ground state, with core levels and field gradients, in VASP, 2 runs (167 to 168 atoms): 414 to 659 s each on 16 vCPUs (Intel Xeon)."]}